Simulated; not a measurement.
{"title": "Selective deposition: RuO₄ [ruthenium tetroxide] on a layer of the inhibitor SiPh(OMe)₃ [trimethoxy(phenyl)silane] on amorphous SiO₂ with 4.1 OH per nm²", "layer": {"each_molecule_binds_by": "SiPh(OMe)₃ + H* → SiC₈H₁₁O₂* + CH₄O", "molecules_in_the_full_cell": 3, "molecules_per_nm2": 2.1, "note": "The layer is taken as given here, whether or not it would form and last at a process's temperature."}, "notation": "A star marks what is bound to the surface, and an inhibitor's group is written as its formula in square brackets.", "series": [{"series": "Selective deposition: RuO₄ [ruthenium tetroxide] on a layer of SiPh(OMe)₃ [trimethoxy(phenyl)silane] on each surface", "what_changes": "the surface"}, {"series": "Selective deposition: each precursor on a layer of SiPh(OMe)₃ [trimethoxy(phenyl)silane] on amorphous SiO₂ with 4.1 OH per nm²", "what_changes": "the precursor"}, {"series": "Selective deposition: RuO₄ [ruthenium tetroxide] on a layer of each inhibitor on amorphous SiO₂ with 4.1 OH per nm²", "what_changes": "the inhibitor"}], "method": {"slab": "The slab was cut from a glass that the learned potential PET-MAD-S 1.6 quenched from the melt, and that r²SCAN+rVV10 relaxed to zero stress. Its lower part is held, and the cut bonds there are capped with H or OH. That potential chose which silanols to condense, and annealed the top, and r²SCAN+rVV10 then chose among several forms. Learned potentials proposed the layer's packing. For this record DFT relaxed all but the 34 held atoms of the slab's 164 (Si₃₂C₂₄H₄₂O₆₆), in a periodic cell of 12.05 by 12.04 Å at 91° (1.45 nm²) that is 30 Å high. Those atoms and that height are the full layer's.", "dft": "Plane-wave PAW DFT, with a cutoff of 540 eV (around which the plane waves fade out), the Γ point alone, Gaussian smearing of 0.01 eV and a dipole correction. Each gas is one molecule in a box, at the same cutoff. Structures were converged on r²SCAN+rVV10's own forces, to 0.05 eV/Å, or at worst 0.1, unless a doubt says otherwise, by our optimiser, in which a learned potential only chooses the next point. Each energy is then a single point with a search for lower electronic states, magnetic ones included. The values in HSE06-D3(BJ), optB88-vdW and rev-vdW-DF2 are such single points on r²SCAN+rVV10's structures, and not those methods' own minima or saddles.", "search": "The structures were proposed by the potential PET-MAD (PET-MAD-S 1.6, learned from r²SCAN without spin), with D3(BJ) added. For binding, the whole precursor was dropped on the layer from up to 32 starts, and the lowest were briefly annealed with the layer. A reaction's own start counts as bound too, unless the potential's way in to it has a hump that would hinder it. A lower start behind such a hump is noted, or listed as a reaction if it binds by over 1.8 eV. Each search's energies count from the lowest, in DFT, of a few forms of the layer alone, among them any lower one that it had itself made. These reactions were searched, unless a note says otherwise: the sort that is fastest on the clean face and up to two others, at the roomiest places that the layer leaves, and the likeliest of a few sorts of attack on the inhibitor. For each, the precursor was lowered into the layer from up to 32 starts, held with its bonds half made, and annealed. The lowest structures were climbed to saddles, or scanned along those bonds. Where the top was low, the precursor was also drawn back out by stages, to look for a higher point on its way in. DFT then converged the best path's top and its products, but didn't follow the path between them. A saddle has a negative curvature in DFT along the reacting bonds, and may have soft unstable motions besides. Where none was reached, the top is a structure that springs held, without the springs' energy, which can lie above or below the true saddle. Where the way in has a top too, the values are for the one whose free energy at 500 K is estimated to be higher, and each rate takes whichever is higher by its own method and temperature. A second learned potential also annealed some of the best structures, and its structure is used where DFT found that clearly lower. A lower pose or path, or another reaction altogether, may exist.", "states": "All of these are r²SCAN+rVV10's, unless a key names another method. An atom's number is its place in the cell, and a bonded neighbour is any atom within about 1.3 times the sum of the covalent radii, which at a saddle can be a mere contact. Energies count from the surface before the step, with any arriving gas far away. Atoms' moments are Hirshfeld's. A slab's gap and edges are those of the whole thin slab at its k-points, surface states and underside included, so they aren't the material's own. The dipole is the whole cell's, and is positive where its positive end is on top. The room above a site is the mean distance to the inhibitors' nearest heavy atom from points 1.5, 3 and 4.5 Å above it, each counted up to 6 Å. Positions are those of the precursor and the atoms that hold it, with the vacuum along +z.", "rates": "Rates are by transition-state theory, from each named method's energies on r²SCAN+rVV10's structures, with a value for each temperature. The spread is the range of the methods' logarithms. rev-vdW-DF2 and optB88-vdW are close kin, so their agreement shows little. Gases are ideal, with their translation, rigid rotation, symmetry number and spin. Calculated vibrations are r²SCAN+rVV10's harmonic ones, of the whole molecule and of the surface's light atoms that it engages. A small imaginary one counts as real, and any under 50 cm⁻¹ is raised to that. Vibrations from the clean face are r²SCAN+rVV10's harmonic ones for the same sort of state without the inhibitor, so they leave out any entropy that crowding takes. Estimated vibrations come from a rule of ours, which turns a gas's rigid motions into soft vibrations and is fitted to calculated ones, so their prefactors are only typical ones. On 919 calculated states, most of them outside that fit, it misses the free energy's thermal part by 12% on average (about 13-fold in a rate at 280 °C), and by far more with bulky ligands, so it's shifted to match a like calculated state where there is one. Every site is taken to cover 0.2 nm², to match the calculated one, to ignore its neighbours and to trap each molecule that strikes it while it's empty. Desorption follows from that by detailed balance. “At once” marks a constant over kT/h, about 10¹³ s⁻¹, where this theory fails and no spread is given. A reaction's rate is how fast an unreacted site is converted for good, if that were its only reaction. A product can fall back until its by-product leaves, or until a further step uses it up, which is assumed to take a second. Only the time that a site spends unreacted is counted, so a rate can exceed that step's. The rate includes the wait for a molecule, so it can't exceed the collisions, and methods that all reach that limit may still differ on the barrier. Tunnelling, other conformers and a weakly bound molecule's free gliding are left out, so the spread isn't the whole error. These are single steps on an ideal face, and not rates of growth."}, "known_errors": ["A second check judged r²SCAN+rVV10's mean errors by pass marks that we fixed beforehand. Its measurements are mostly of small molecules, and its desorptions mostly of weakly bound ones, near 200 K. The 55 free-energy barriers to desorption from metals were 22% off, mostly too high, which passes, but is no better than guessing one value for all (rev-vdW-DF2 was 30% off, mostly too low, and misses). Without Au and Ag r²SCAN+rVV10's error is 32%, which would miss. The 31 on bare oxides and graphite were 18% off, which passes (rev-vdW-DF2 was 29% off, and misses). The 20 prefactors of desorption were 1.5 decades off, mostly too high, which only just passes, but is no better than guessing one value for all. The 16 free-energy barriers to a first reaction on metals were 26% off, mostly too low, which misses (rev-vdW-DF2 was 26% off, mostly too low, and misses). The 14 free-energy barriers to a layer's decomposition on metals were 51% off, mostly too high, which misses, and is no better than guessing one value for all (rev-vdW-DF2 was 50% off, and misses). The worst was four times too high, in a perfect layer that left its fragments no free site, and 3 more layers gave no value. The 10 chances that a precursor reacts at a collision were 4.2 decades off, too high in 8, which misses, and is no better than guessing one value for all (rev-vdW-DF2 was 4.0 decades off, too high in 8, and misses). About half of those references are our estimates from the dose that saturates a face, whereas the calculation is for its best site. The 12 chances that H₂ or CH₄ reacts at a collision with a metal were 1.6 decades off, too high in 12, which passes (rev-vdW-DF2 was 1.0 decades off, too high in 10, and passes). The 43 full layers' densities were 27% off, which misses. On metals the outcome was right for 42 of 43 molecules that react on heating, and 18 of 27 that leave whole, which misses. Another 5 of its slowest cases hadn't ended. No rate was checked for a precursor of Mo, Ru or Hf, on a native oxide, or for any precursor on a layer.", "The layer is one packing in a small periodic cell, on an ideal slab, and a missing molecule repeats in every cell. A real layer has a range of gaps, and boundaries and dirt, and can spread aside to make room. A co-reactant can also change it, as by hydrolysing a silane's remaining ligands. So these numbers don't say whether a real film grows. No barrier in a layer has been checked against a measurement.", "Forty cases on layers were searched again, from another seed and with twice the effort. In r²SCAN+rVV10, 76 bound states moved by 0.06 eV on average (5% of the binding), and three were lower by 0.2 to 0.9 eV. 126 reactions' tops moved by 0.15 eV (13% of their mean distance from the gas's level): 12 were lower by 0.2 to 1.3 eV, and 14 higher by 0.2 to 1.0. Both searches share their potentials and their rules for sites, and can miss the same path.", "Outside the rates, energies are electronic ones, extrapolated to no smearing, with no zero-point, thermal or entropy terms and no spin–orbit coupling. They hold for this slab and coverage, and the slab's size wasn't varied for this case.", "These are calculated steps on ideal slabs, and no forecast of whether or where a film grows, even where the methods agree. A rule that we built on such steps called 22 of 50 published cases of selective deposition rightly (44%), where always saying “no selectivity” gets 25.", "The SiO₂ slab isn't in its lowest form. The values here count from the slab as it was prepared, unless they say otherwise."], "doubts": ["This is one patch of 1.5 nm² of one glass, whose sites differ from each other and from other patches'. It has strained small rings, and hollows about 5 Å deep."], "on_the_full_layer": {"the_layer_alone": {"room_above_the_roomiest_site_Å": 2.7, "gap_eV": {"r²SCAN+rVV10": 4.88, "HSE06-D3(BJ)": 5.66}, "band_edges_from_the_vacuum_eV": {"r²SCAN+rVV10": {"highest_filled": -6.25, "lowest_empty": -1.37}, "HSE06-D3(BJ)": {"highest_filled": -6.68, "lowest_empty": -1.02}}, "dipole_e_Å": 0.13}, "binding": {"value": {"quantity": "adsorption energy of the whole precursor, which is negative where it binds", "eV": {"r²SCAN+rVV10": -0.53, "HSE06-D3(BJ)": -0.55, "optB88-vdW": -0.59, "rev-vdW-DF2": -0.41}, "agreement": "The slab's 4 methods with dispersion agree on the sign, and span 0.18 eV, or 34% of r²SCAN+rVV10's value."}, "held_by": "no bond or hydrogen bond, going by distances", "shortest_distances_Å": {"its Ru to an inhibitor's O": 3.37}, "height_of_its_Ru_above_the_undisturbed_layer's_highest_heavy_atom_Å": -1.2, "bader_charge_of_the_bound_molecule_e": -0.04}, "reactions": [{"sort": "addition of the face's O–H to its oxo ligand", "equation": "O–H* + RuO₄ → O–RuO₃(OH)*", "outcome": "DFT converged a saddle, which in the learned potential leads from the whole precursor to the products. On the way in between the inhibitors, the potential found no hump that lay above both its own top of the reaction and a level 1.1 eV under the gas.", "values": [{"quantity": "energy of the saddle, from the layer and the gas apart", "eV": {"r²SCAN+rVV10": 0.84, "HSE06-D3(BJ)": 1.11, "optB88-vdW": 0.85, "rev-vdW-DF2": 0.99}, "agreement": "The slab's 4 methods with dispersion agree on the sign, and span 0.27 eV, or 32% of r²SCAN+rVV10's value."}, {"quantity": "barrier, from the bound precursor to the saddle", "eV": {"r²SCAN+rVV10": 1.37, "HSE06-D3(BJ)": 1.65, "optB88-vdW": 1.44, "rev-vdW-DF2": 1.4}, "agreement": "The slab's 4 methods with dispersion span 0.28 eV, or 20% of r²SCAN+rVV10's value."}, {"quantity": "that top less the same reaction's on the clean face, each from its own reactants apart, in its own cell and at its own best site, which needn't be the same one", "eV": {"r²SCAN+rVV10": 0.2, "HSE06-D3(BJ)": 0.3, "optB88-vdW": 0.32, "rev-vdW-DF2": 0.28}, "agreement": "The slab's 4 methods with dispersion agree on the sign, and span 0.12 eV, or 60% of r²SCAN+rVV10's value."}, {"quantity": "reaction energy with all the products on the surface, from the layer and the gas apart", "eV": {"r²SCAN+rVV10": 0.64, "HSE06-D3(BJ)": 0.9, "optB88-vdW": 0.65, "rev-vdW-DF2": 0.84}, "agreement": "The slab's 4 methods with dispersion agree on the sign, and span 0.26 eV, or 41% of r²SCAN+rVV10's value."}], "notes": ["In HSE06-D3(BJ) the atoms' moments differ much from r²SCAN+rVV10's in the products on the surface."], "states": [{"state": "the reaction's top", "energy_eV": 0.84, "lengths_Å": {"H95–O167": 1.09, "Ru165–O96": 2.19, "O94–H95": 1.37, "H97–O94": 1.11, "O96–H97": 1.27}, "height_of_its_Ru_above_the_undisturbed_layer's_highest_heavy_atom_Å": -2.6, "bonded_neighbours_Å": {"O94": "H97 1.11, Si72 1.61", "H95": "O167 1.09", "O96": "Si74 1.60, Ru165 2.19", "H97": "O94 1.11", "Ru165": "O169 1.68, O168 1.68, O166 1.69, O167 1.81, O96 2.19", "O167": "H95 1.09, Ru165 1.81"}, "bader_charges_e": {"O94": -1.49, "H95": 0.66, "O96": -1.46, "H97": 0.66, "Ru165": 2.45, "O167": -0.9}, "gap_eV": {"r²SCAN+rVV10": 0.53, "HSE06-D3(BJ)": 1.01}, "dipole_e_Å": 0.25}, {"state": "the products on the surface", "energy_eV": 0.64, "lengths_Å": {"H95–O167": 0.98, "Ru165–O96": 2.04, "O94–H95": 2.18, "H97–O94": 0.98, "O96–H97": 1.61}, "height_of_its_Ru_above_the_undisturbed_layer's_highest_heavy_atom_Å": -2.7, "bonded_neighbours_Å": {"O94": "H97 0.98, Si72 1.60", "H95": "O167 0.98", "O96": "Si74 1.61, Ru165 2.04", "H97": "O94 0.98", "Ru165": "O169 1.68, O168 1.69, O166 1.70, O167 1.89, O96 2.04", "O167": "H95 0.98, Ru165 1.89"}, "bader_charges_e": {"O94": -1.5, "H95": 0.62, "O96": -1.41, "H97": 0.66, "Ru165": 2.42, "O167": -0.96}, "gap_eV": {"r²SCAN+rVV10": 0.71, "HSE06-D3(BJ)": 1.26}, "dipole_e_Å": 0.19}]}, {"sort": "an attack at a C–H bond of the inhibitor's, whose carbon is bonded to O", "equation": "[C₈H₁₀O₂Si]H* + RuO₄ → [C₈H₁₀O₂Si]ORuO₂(OH)*"}], "rates": {"celsius": [150, 250, 350], "gas_pressure_Pa": 10, "log10_collisions_with_a_site_per_second": [4.3, 4.3, 4.2], "the_whole_molecule": {"vibrations": "estimated", "entropy_of_adsorption_J_per_mol_K_at_250_C_and_1_bar": -141, "desorption": {"log10_prefactor_per_second_at_250_C": 15.4, "arrhenius_activation_energy_eV_at_250_C": {"r²SCAN+rVV10": 0.42, "rev-vdW-DF2": 0.3, "optB88-vdW": 0.48, "HSE06-D3(BJ)": 0.44}, "log10_rate_constant_per_second": {"r²SCAN+rVV10": [10.4, 11.4, 12.0], "rev-vdW-DF2": [11.8, 12.5, 13.0], "optB88-vdW": [9.7, 10.8, 11.5], "HSE06-D3(BJ)": [10.2, 11.2, 11.9], "spread": [2.1, 1.7, 1.5]}}, "log10_share_of_sites_taken_if_it_did_not_react": {"r²SCAN+rVV10": [-6.1, -7.1, -7.8], "rev-vdW-DF2": [-7.5, -8.3, -8.8], "optB88-vdW": [-5.4, -6.5, -7.3], "HSE06-D3(BJ)": [-5.9, -7.0, -7.7], "spread": [2.1, 1.8, 1.5]}}, "reactions": [{"equation": "O–H* + RuO₄ → O–RuO₃(OH)*", "vibrations": "from the clean face and estimated", "over_its_transition_state_from_the_bound_molecule": {"log10_prefactor_per_second_at_250_C": 11.2, "log10_rate_constant_per_second": {"r²SCAN+rVV10": [-3.3, -0.6, 1.3], "rev-vdW-DF2": [-3.8, -0.9, 1.0], "optB88-vdW": [-4.2, -1.3, 0.7], "HSE06-D3(BJ)": [-6.7, -3.3, -1.0], "spread": [3.4, 2.7, 2.3]}}, "log10_rate_per_site_per_second_if_it_were_the_only_reaction": {"r²SCAN+rVV10": [-20.7, -19.1, -18.0], "rev-vdW-DF2": [-23.1, -21.0, -19.6], "optB88-vdW": [-20.8, -19.2, -18.0], "HSE06-D3(BJ)": [-23.8, -21.5, -20.0], "spread": [3.1, 2.4, 2.0]}}, {"equation": "[C₈H₁₀O₂Si]H* + RuO₄ → [C₈H₁₀O₂Si]ORuO₂(OH)*, where the inhibitor's group is in square brackets", "vibrations": "calculated and estimated", "over_its_transition_state_from_the_bound_molecule": {"log10_prefactor_per_second_at_250_C": 11.3, "arrhenius_activation_energy_eV_at_250_C": {"r²SCAN+rVV10": 0.65, "rev-vdW-DF2": 0.64, "optB88-vdW": 0.68, "HSE06-D3(BJ)": 0.68}, "log10_rate_constant_per_second": {"r²SCAN+rVV10": [3.5, 5.0, 6.0], "rev-vdW-DF2": [3.6, 5.1, 6.1], "optB88-vdW": [3.2, 4.8, 5.8], "HSE06-D3(BJ)": [3.2, 4.8, 5.8], "spread": [0.4, 0.3, 0.3]}}, "log10_reverse_rate_constant_per_second": {"r²SCAN+rVV10": [-8.9, -4.9, -2.2], "rev-vdW-DF2": [-5.5, -2.2, 0.1], "optB88-vdW": [-5.8, -2.4, -0.1], "HSE06-D3(BJ)": [-17.7, -12.0, -8.2], "spread": [12.2, 9.8, 8.3]}, "log10_chance_that_a_colliding_molecule_reacts_before_it_leaves": {"r²SCAN+rVV10": [-6.8, -6.4, -6.0], "rev-vdW-DF2": [-8.2, -7.4, -7.2], "optB88-vdW": [-6.5, -6.0, -6.0], "HSE06-D3(BJ)": [-7.0, -6.5, -6.1], "spread": [1.7, 1.4, 1.2]}, "log10_rate_per_site_per_second_if_it_were_the_only_reaction": {"r²SCAN+rVV10": [-2.5, -2.1, -1.8], "rev-vdW-DF2": [-3.9, -3.2, -3.0], "optB88-vdW": [-2.2, -1.8, -1.8], "HSE06-D3(BJ)": [-2.7, -2.2, -1.8], "spread": [1.7, 1.4, 1.2]}}]}}, "run_times": ["annealing of the layer with the learned potential PET-MAD and D3(BJ), 2 runs (143 to 164 atoms): 942 to 1,254 s each on 16 vCPUs (AMD EPYC).", "search for the precursor's poses on the layer with the learned potential PET-MAD and D3(BJ), 2 runs (148 to 169 atoms): 597 to 852 s each on 16 vCPUs (AMD EPYC, Intel Xeon).", "search for the precursor's reaction in the layer with the learned potential PET-MAD and D3(BJ), 4 runs (148 to 169 atoms): 2,567 to 4,269 s each on 16 vCPUs (AMD EPYC).", "r²SCAN+rVV10 relaxation of a molecule in the DFT code, with the learned potential PET-MAD choosing the steps (5 atoms): 27 s on 8 vCPUs (AMD EPYC).", "r²SCAN+rVV10 single point of a molecule in the DFT code, with a search for lower electronic states (5 atoms): 35 s on 8 vCPUs (AMD EPYC).", "r²SCAN+rVV10 relaxation, with the learned potential PET-MAD choosing the steps, 20 runs (143 to 169 atoms): 49 to 213 s each on 16 vCPUs (AMD EPYC, Intel Xeon).", "anneals by molecular dynamics, and relaxations with a learned potential, and not DFT, 8 runs (148 to 169 atoms): 118 to 313 s each on one shared H100.", "r²SCAN+rVV10 single point, with a search for lower electronic states, 13 runs (143 to 169 atoms): 77 to 497 s each on 16 vCPUs (AMD EPYC, Intel Xeon).", "r²SCAN+rVV10 search for a saddle in the DFT code, with the learned potential PET-MAD choosing the steps, 7 runs (148 to 169 atoms): 89 to 285 s each on 16 vCPUs (AMD EPYC, Intel Xeon).", "rev-vdW-DF2 single point, with a search for lower electronic states, 3 runs (143 to 164 atoms): 44 to 132 s each on 16 vCPUs (AMD EPYC, Intel Xeon).", "optB88-vdW single point, with a search for lower electronic states, 3 runs (143 to 164 atoms): 72 to 166 s each on 16 vCPUs (AMD EPYC, Intel Xeon).", "HSE06-D3(BJ) single point, with a search for lower electronic states, 3 runs (143 to 164 atoms): 215 to 294 s each on 16 vCPUs (AMD EPYC, Intel Xeon).", "rev-vdW-DF2 single point of a molecule in the DFT code, with a search for lower electronic states (5 atoms): 14 s on 8 vCPUs (AMD EPYC).", "optB88-vdW single point of a molecule in the DFT code, with a search for lower electronic states (5 atoms): 13 s on 8 vCPUs (AMD EPYC).", "HSE06-D3(BJ) single point of a molecule in the DFT code, with a search for lower electronic states (5 atoms): 16 s on 8 vCPUs (AMD EPYC).", "rev-vdW-DF2 single points on 5 structures in the DFT code, with a search for lower electronic states, 2 runs (148 to 169 atoms): 348 to 595 s each on 16 vCPUs (AMD EPYC, Intel Xeon).", "optB88-vdW single points on 5 structures in the DFT code, with a search for lower electronic states, 2 runs (148 to 169 atoms): 865 to 879 s each on 16 vCPUs (AMD EPYC, Intel Xeon).", "HSE06-D3(BJ) single points on 5 structures in the DFT code, with a search for lower electronic states, 2 runs (148 to 169 atoms): 2,400 to 4,716 s each on 16 vCPUs (AMD EPYC).", "r²SCAN+rVV10 force constants by finite differences in the DFT code, 4 runs (143 to 169 atoms): 276 to 1,666 s each on 16 vCPUs (AMD EPYC, Intel Xeon).", "r²SCAN+rVV10 force constants by finite differences in the DFT code (5 atoms): 96 s on 8 vCPUs (AMD EPYC)."]}